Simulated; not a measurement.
{"step": "C2H4* → CH2CH* + H*", "face": "Ni₂Al₃(10-11)", "about": "Part of a network of reactions for the thermal atomic layer deposition of Ni2Al3 on itself. The slab was cut from the crystal at rev-vdW-DF2's lattice (a = 4.023, c = 4.895 Å), and is 8.5 Å thick, with its lowest 56% of atoms held and Al outermost. In rev-vdW-DF2 it had the lowest surface energy of 27 endings of 9 low-index faces that aren't polar, each in its smallest cell, at chemical potentials midway between those of the film's equilibria with its two neighbouring solids. In rev-vdW-DF2's tests of this slab with Cl, CO and an adatom, a finer k-mesh than the energies' moved an energy of adsorption by up to 0.01 eV (0.9%), a wider cell (where the site was the same) by 0.01 eV (0.9%), and more held layers by 0.04 eV (2.9%), where the percentages are of those energies' mean size.", "method": "Plane-wave PAW DFT in our DFT code. rev-vdW-DF2 made the structures and vibrations, from starts that learned potentials proposed, and r²SCAN+rVV10, optB88-vdW and RPBE are single points on those structures. optB88-vdW is close kin to rev-vdW-DF2, so their agreement shows little, and RPBE has no dispersion, so it binds large fragments too weakly. A star marks what is adsorbed. Each fragment is alone in its cell on a clean face, where a film that grows is crowded and rough. Energies are electronic, with no zero-point energy unless they say so. The slab is Al60Ni30, with its lowest 50 atoms held, in a cell of 1.21 nm² by 25 Å, with a dipole correction. Its k-mesh is 2×2 shifted for structures and 3×3 for energies, which are extrapolated from a Gaussian smearing of 0.2 eV. Each energy had a search for lower electronic states. rev-vdW-DF2's also tested for a magnet, and the other methods have spin only where it found one. Wavenumbers are with the slab held still, so by the reduced mass the stretch of a bond to one of its atoms is too low, by up to about half where that atom is much the lighter. Reactants and products are each at their lowest found, and apart, from runs that aren't among those timed here. Free molecules and solids were relaxed in rev-vdW-DF2 too, in cells and meshes of their own, and each method has one cutoff for them and the slab. Atoms count as bonded within 1.22 times the sum of their covalent radii plus 0.1 Å, and hollows of different stacking aren't told apart.", "search": "The learned potential PET-MAD began 18 scans and 40 guesses with the bonds half made, and refined the lowest, which it also tried at 24 other places. Another learned potential climbed from 32 copies of the lowest tops. DFT tried 4 of the lowest paths, and a lower one may exist. Moves between sites and conformers are taken to be faster than the step. One calculator jumped between all these structures, which is the likely cause of any warning on its trajectory's energy.", "known_errors": ["Against 15 barriers of small molecules on Ru, Rh, Ir and NiAl, derived from measurements (three are those of functionals that match molecular beams, one of them RPBE), the mean absolute error was 0.41 eV (46% of the mean size) in rev-vdW-DF2, 0.50 (55%) in r²SCAN+rVV10, 0.35 (39%) in optB88-vdW and 0.16 (18%) in RPBE. On average rev-vdW-DF2 put the 7 from the gas 0.56 eV (77%) too low, the 5 splittings on the surface 0.29 eV (31%) too low and the 3 recombinations 0.28 eV (22%) too high. In rev-vdW-DF2, 29 differences between them of over 0.2 eV (0.87 on average) were 58% off, and 86% had the right sign. So rev-vdW-DF2 missed our pass mark (0.2 eV and 25%, with differences under 50% off and 85% right in sign). RPBE met it. Trends between faces are barely tested. No measured case had a halogen, a precursor or a large ligand, or was on Mo or a silicide.", "A random 162 steps were searched again on PET-MAD alone, about three times as hard and from another seed. In rev-vdW-DF2 its top was over 0.1 eV lower (about 14% of a typical barrier) in 24, and that much higher in 11. Only 10 of the lower ones were converged saddles that lead to the products, and those were at most 0.5 eV lower.", "As a test of the program alone, VASP made r²SCAN+rVV10 single points on the same structures for 1099 steps of smaller fragments without spin. Its barriers differed from our DFT code's by a mean 0.004 eV (0.6% of their mean size), and by at most 0.03."], "outcome": "The top is a saddle that was converged on DFT's forces, with a negative curvature along its mode. DFT relaxations from its two sides gave the structures before and after it. Those could stop at 0.05 eV/Å, so either may be a shelf and no true minimum.", "top_above_the_reactants_eV": {"rev-vdW-DF2": 1.35, "r²SCAN+rVV10": 1.41, "optB88-vdW": 1.36, "RPBE": 1.43, "range": "0.08 eV, 6% of their mean size (0.06 eV without RPBE)"}, "top_above_the_free_molecule_eV": {"rev-vdW-DF2": -0.3, "r²SCAN+rVV10": -0.36, "optB88-vdW": -0.35, "RPBE": 0.26, "range": "0.62 eV, 195% of their mean size (0.06 eV without RPBE)", "signs": "differ, but only by RPBE's"}, "reaction_energy_eV": {"rev-vdW-DF2": 0.39, "r²SCAN+rVV10": 0.29, "optB88-vdW": 0.37, "RPBE": 0.6, "range": "0.31 eV, 75% of their mean size (0.10 eV without RPBE)", "signs": "agree"}, "rates": {"about": "By transition-state theory, at kT/h over the highest in free energy of the top and the two sides, with no tunnelling, diffusion or count of equivalent paths. Where two fragments meet, a constant is per site, and is to be multiplied by both coverages. The adsorbate's atoms vibrate harmonically on a rigid slab, with imaginary modes and those under 50 cm⁻¹ raised to that, which understates the entropy of what is loosely bound.", "°C": [200, 300, 400], "forward": {"rev-vdW-DF2_zero_point_change_to_the_top_eV": -0.17, "rev-vdW-DF2_prefactor_over_the_top_at_300_°C_per_s": "6.1e+12", "log10_rate_constant_per_s": {"rev-vdW-DF2": [0.1, 2.4, 4.0], "r²SCAN+rVV10": [-0.5, 1.9, 3.6], "optB88-vdW": [0.0, 2.3, 3.9], "RPBE": [-0.7, 1.7, 3.4], "range": [0.8, 0.7, 0.6], "range_without_RPBE": [0.6, 0.5, 0.4]}}, "backward": {"rev-vdW-DF2_zero_point_change_to_the_top_eV": 0.0, "rev-vdW-DF2_prefactor_over_the_top_at_300_°C_per_s": "1.2e+13", "log10_rate_constant_per_s": {"rev-vdW-DF2": [2.8, 4.6, 5.9], "r²SCAN+rVV10": [1.1, 3.2, 4.7], "optB88-vdW": [2.5, 4.4, 5.7], "RPBE": [4.1, 5.7, 6.9], "range": [3.0, 2.5, 2.2], "range_without_RPBE": [1.7, 1.4, 1.2]}}, "from_the_gas": {"about": "Of an ideal gas that is trapped at every collision, and then either leaves or takes this step, on 15 sites a nm².", "collisions_per_site_and_s_at_10_Pa": [15000.0, 14000.0, 13000.0], "log10_chance_per_collision": {"rev-vdW-DF2": [-0.1, -0.3, -0.6], "r²SCAN+rVV10": [0.0, -0.1, -0.3], "optB88-vdW": [0.0, -0.2, -0.4], "RPBE": [-5.3, -5.0, -4.7], "range": [5.3, 4.9, 4.4], "range_without_RPBE": [0.1, 0.2, 0.3]}}}, "in_rev-vdW-DF2": {"apart": {"C2H4*": "C to 1 Al (×2)", "CH2CH*": "C to 2 Al (×2)", "H*": "H to 1 Al"}, "along_the_path": {"before": {"eV_against_the_top_on_the_structures_mesh": -1.34, "parting_C4–H6_Å": 1.11, "bonded": "C to 1 Al (×2)"}, "top": {"eV_against_the_top_on_the_structures_mesh": 0.0, "parting_C4–H6_Å": 1.85, "bonded": "C to 1 Al (×2); H to 1 Al"}, "after": {"eV_against_the_top_on_the_structures_mesh": -0.54, "parting_C4–H6_Å": 2.98, "bonded": "C to 1 Al; C to 2 Al; H to 1 Al"}}, "at_the_top": {"bonds_to_the_slab_Å": {"C1–Al(s)": [2.21], "C4–Al(s)": [2.02], "H6–Al(s)": [1.69]}, "own_bonds_Å": {"C1–H2": 1.1, "C1–H3": 1.11, "C1–C4": 1.41, "C4–H5": 1.1}, "bader_charge_e": -1.56, "bader_charges_e": {"C1": -0.46, "H2": 0.02, "H3": -0.01, "C4": -0.59, "H5": 0.04, "H6": -0.56}, "work_function_eV": {"clean": 3.87, "with_it": 3.87}, "largest_move_of_a_slab_atom_Å": 0.32, "wavenumbers_cm-1": "712i 157 193 287 328 475 554 651 729 886 936 1151 1215 1393 1477 2833 3014 3035", "structure_Å": "C1 0.00 0.00 2.20; H2 0.50 0.40 3.09; H3 0.45 -0.96 1.86; C4 -1.40 0.02 2.05; H5 -2.02 0.29 2.92; H6 -2.02 1.72 1.64; Al(s) 0.81 0.37 0.17; Al(s) -2.00 -0.55 0.21; Al(s) -2.52 2.31 0.14"}}, "notes": ["No barrier was sought between the gas and its adsorbed state."], "run_times": ["a search for a fragment's poses with the learned potential PET-MAD (96 atoms): 154 s on 16 vCPUs (Intel Xeon).", "a search for a step's saddles with the learned potential PET-MAD (96 atoms): 1,416 s on 16 vCPUs (Intel Xeon).", "rev-vdW-DF2 search for a saddle and its ends in our DFT code, with the learned potential PET-MAD choosing the steps, 2 runs (96 atoms): 675 to 1,230 s each on 16 vCPUs (AMD EPYC, Intel Xeon).", "rev-vdW-DF2 relaxation of a slab in our DFT code (90 atoms): 31 s on 16 vCPUs (AMD EPYC).", "rev-vdW-DF2 single point on a slab in our DFT code, with a search for lower electronic states, 3 runs (90 to 96 atoms): 43 to 650 s each on 16 vCPUs (Intel Xeon).", "r²SCAN+rVV10 single point on a slab in our DFT code, with a search for lower electronic states, 2 runs (90 to 96 atoms): 135 to 237 s each on 16 vCPUs (AMD EPYC, Intel Xeon).", "optB88-vdW single point on a slab in our DFT code, with a search for lower electronic states, 2 runs (90 to 96 atoms): 32 to 138 s each on 16 vCPUs (AMD EPYC, Intel Xeon).", "RPBE single point on a slab in our DFT code, with a search for lower electronic states, 2 runs (90 to 96 atoms): 42 to 53 s each on 16 vCPUs (AMD EPYC).", "searches for saddles and their ends with a learned potential, and not DFT (96 atoms): 20 s on one shared H100.", "rev-vdW-DF2 force constants of an adsorbate by finite differences in our DFT code (96 atoms): 858 s on 16 vCPUs (Intel Xeon)."]}